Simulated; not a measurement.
{"formula": "TiP4O12", "space_group": "C2/c", "property": "Bader charges", "method": {"name": "r²SCAN, with Bader's analysis of the density", "program": "our DFT code", "known_error": "In our tests on over 100 crystals, our DFT code's and VASP's mean charges of an element differed by 0.01 e in the median, and by about 0.3 e at most, in perchlorates, where our DFT code's match a calculation with all the electrons."}, "notes": ["Sites are numbered by element in the order of the structure's list, and are given only where an element's atoms differ by 0.05 e or more.", "A Bader charge is not an oxidation state: in a salt it's usually smaller, and in an alloy it also counts how the atoms share the space.", "Our own script averages the atoms' charges, and gives any maximum of the density on a bond between two like atoms of a non-metal or metalloid to those atoms.", "The remaining notes are on the crystal's structure and ground state.", "The gap in r²SCAN is typically 20 to 30% too narrow, by our tests."], "caution": "The crystal's structure or ground state is in some doubt; see the notes after the results.", "values": {"mean_charges_e": {"Ti": 2.48, "P": 3.87, "O": -1.5}, "charges_of_unlike_sites_e": {"P1": 3.83, "P2": 3.9, "O1": -1.46, "O2": -1.59, "O3": -1.43, "O4": -1.6, "O5": -1.46, "O6": -1.44}, "mean_basin_volumes_Å3": {"Ti": 6.8, "P": 2.9, "O": 15.9}}, "structure": {"cell": {"a": 11.806, "b": 8.191, "c": 9.799, "beta": 116.92}, "sites": [["Ti", "4c", 0.25, 0.25, 0], ["P", "8f", -0.0086, 0.2422, 0.0282], ["P", "8f", 0.1812, 0.0057, 0.6959], ["O", "8f", 0.0324, 0.3875, 0.4058], ["O", "8f", 0.057, 0.0967, 0.1547], ["O", "8f", 0.0715, 0.2429, 0.9413], ["O", "8f", 0.1409, 0.1545, 0.5818], ["O", "8f", 0.228, 0.0693, 0.8556], ["O", "8f", 0.2267, 0.4037, 0.8354]], "relaxed_in": "r²SCAN", "starting_structure": "a calculated one from the Materials Project"}, "ground_state": {"method": "r²SCAN", "program": "our DFT code", "energy_above_hull_meV_per_atom": 45, "magnetic_order": "none"}, "notes_on_the_results": {"notes": ["The remaining notes are on the crystal's structure and ground state.", "Another structure of this formula, one from the Materials Project in space group Pbcn, lies 28 meV per atom below the crystal."]}, "run_times": {"this_property": ["Our DFT code, r²SCAN single point with Bader charges (34 atoms, 100 k-points): 34 s on 16 vCPUs (Intel Xeon)."]}}